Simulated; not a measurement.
{"formula": "RbHo2Cu3S5", "space_group": "Cmcm", "property": "dielectric response", "method": {"name": "r²SCAN perturbation theory, at 0 K", "program": "our DFT code", "known_error": "In our tests against measurements, in r²SCAN, electronic permittivities over 5, in transition metals' compounds, were typically 16% too high (12 crystals), and static ones under 20 in those compounds were 13% off (10, mostly measured at room temperature), but no tested crystal had 4f in the core without being an oxide."}, "notes": ["Our six compounds of Cu had electronic permittivities 15 to 38% too high.", "The indices and the reflectance, at normal incidence, hold well below the gap and above the vibrations, and the polarisability is by Clausius and Mossotti's relation. A single permittivity is a mean over directions, and the single index and the reflectance follow from the mean electronic permittivity. The principal indices are listed lowest first, and the birefringence is their spread.", "Tensors have x along a and y in the plane of a and b, and a Born tensor is that of the atom at its site's listed position, with a row for each direction of the field. An element's sites are numbered in the structure's order.", "The listed frequencies are harmonic, at Γ and transverse, with each degenerate set given once. Stability away from Γ wasn't calculated.", "The remaining notes are on the crystal's structure and ground state.", "Ho is calculated as trivalent, with its 4f electrons held in the core, so their moment and levels are left out. Its PAW file is pslibrary's, regenerated with an added f projector that was set by agreement with VASP.", "r²SCAN puts Cu's and Ag's filled d levels too high, so such a compound's gap is typically 0.6 to 1.1 eV too narrow, and can close."], "structure": {"cell": {"a": 3.922, "b": 13.843, "c": 16.447}, "sites": [["Rb", "4c", 0, 0.0653, 0.25], ["Ho", "8f", 0, 0.1928, 0.5932], ["Cu", "4c", 0, 0.3459, 0.25], ["Cu", "8f", 0, 0.4174, 0.5368], ["S", "4c", 0, 0.7624, 0.25], ["S", "8f", 0, 0.167, 0.0688], ["S", "8f", 0, 0.4382, 0.1136]], "relaxed_in": "r²SCAN", "starting_structure": "a measured one from the Crystallography Open Database"}, "values": {"static_permittivity": 17.2, "electronic_permittivity": 7.0, "ionic_permittivity": 10.2, "refractive_index": 2.65, "principal_refractive_indices": [2.578, 2.648, 2.71], "birefringence": 0.132, "reflectance_below_the_gap": 0.204, "electronic_polarisability_Å3_per_formula_unit": 35.5, "static_permittivity_tensor": [[13.6, 0, 0], [0, 11.2, 0], [0, 0, 26.9]], "electronic_permittivity_tensor": [[7.01, 0, 0], [0, 6.65, 0], [0, 0, 7.34]], "born_charges_e": [{"site": "Rb", "mean": 1.37, "tensor": [[1.03, 0, 0], [0, 1.52, 0], [0, 0, 1.56]]}, {"site": "Ho", "mean": 3.89, "tensor": [[4.22, 0, 0], [0, 3.3, -0.85], [0, -0.1, 4.17]]}, {"site": "Cu1", "mean": 0.7, "tensor": [[0.44, 0, 0], [0, 0.52, 0], [0, 0, 1.13]]}, {"site": "Cu2", "mean": 0.71, "tensor": [[0.7, 0, 0], [0, 0.64, 0.19], [0, 0.18, 0.78]]}, {"site": "S1", "mean": -2.31, "tensor": [[-1.49, 0, 0], [0, -1.5, 0], [0, 0, -3.94]]}, {"site": "S2", "mean": -2.27, "tensor": [[-2.69, 0, 0], [0, -2.02, -0.25], [0, -0.34, -2.09]]}, {"site": "S3", "mean": -2.22, "tensor": [[-2.23, 0, 0], [0, -2.19, -0.04], [0, 0.35, -2.23]]}], "infrared_active_frequencies_cm-1": [25, 50, 64, 64, 70, 77, 87, 87, 93, 96, 102, 123, 130, 172, 193, 210, 226, 227, 248, 263, 263, 286, 289, 294, 305, 336], "permittivity_that_each_adds": [3.41, 0.57, 0.0, 0.01, 0.1, 0.0, 0.03, 0.44, 0.18, 0.21, 0.25, 0.14, 0.09, 1.55, 0.01, 1.39, 0.99, 0.1, 0.01, 0.36, 0.15, 0.02, 0.07, 0.03, 0.02, 0.1], "other_optical_frequencies_cm-1": [38, 47, 50, 55, 70, 72, 73, 74, 76, 86, 86, 87, 89, 91, 92, 101, 102, 119, 136, 137, 199, 210, 212, 218, 218, 237, 238, 246, 263, 265, 265, 267, 268, 294, 299, 306, 349], "highest_polar_longitudinal_frequency_cm-1": 349}, "ground_state": {"method": "r²SCAN", "program": "our DFT code", "energy_above_hull_meV_per_atom": 0, "magnetic_order_without_4f_moments": "none"}, "notes_on_the_results": {"notes": ["Of the 10.2 that the ions add to the mean permittivity, 3.41 comes from the vibration at 25 cm⁻¹ (kinetic energy 54% Cu, 32% Ho and 13% S), 1.55 from that at 172 cm⁻¹ (69% S, 16% Ho and 15% Cu) and 1.39 from that at 210 cm⁻¹ (83% S and 13% Ho). The polar vibrations' mean frequency, weighted by what each adds and taken over inverse squares, is 41 cm⁻¹.", "The lowest optical vibration's kinetic energy is 54% Cu, 32% Ho and 13% S, and the highest one's 94% S.", "The structure's symmetry forbids piezoelectricity."]}, "run_times": {"this_property": ["Our DFT code, r²SCAN DFPT Γ-point phonons, permittivity and Born charges with their ground state (22 atoms, 48 k-points, 384-point k-mesh for the field's response in a reduced basis): 25 min on 16 vCPUs (AMD EPYC)."]}}